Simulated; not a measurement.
{"material": "amorphous As₁₃Te₆₆Se₂₁", "family": "selector and phase-change alloys", "design": {"base": "Te", "second": "As", "second_percent": 13, "third": "Se", "third_percent": 21, "fourth": null, "fourth_percent": 0}, "nominal_atomic_percent": {"As": 13.0, "Se": 21.0, "Te": 66.0}, "method": "A learned potential (a NEP) made 4 melts of about 100 atoms at 1400 K. The DFT code then cooled them on r²SCAN+rVV10's own forces, from 1200 to 300 K at 14 K/ps under 0.3 GPa, at Γ, with large-core PAW datasets, a cutoff of 300 eV, a smearing of 0.15 eV, steps of 10 fs and a loose convergence of the electrons. It then relaxed the atoms and the volume at 0 K, with its usual datasets. The load was chosen to bring six trial glasses near their measured densities when a learned potential cooled them. So fast a quench leaves more disorder than a real glass has, and the composition may really crystallise or unmix. The DFT code calculated the cells in r²SCAN+rVV10 at Γ, without spin. A cell counts as relaxed if no force is over 0.15 eV/Å. A learned potential proposes how the ions follow a strain or a field, and directions in which it slides are pinned. That can leave one cell's modulus a fifth too high. The moduli are Voigt's averages, an upper bound. Neighbours are counted within 0.4 Å of the sum of their covalent radii but not across four-membered rings, and their means are over the atoms. The mean bond length averages each kind of bond's median. The formation energy is from the elements' crystals, in the same build and at the same cutoff but on their own k-meshes, with no correction. The electrons' responses are plain r²SCAN's. ε∞ and the Born charges are by perturbation theory, on a shifted 2×2×2 mesh. The spectrum is the DFT code's, of independent electrons on a 2×2×2 mesh, with the empty bands raised by HSE06's shift. Tauc's line is fitted where α is 100,000 to 400,000 per cm. The index is at 1550 nm, from that spectrum alone. The index leaves out the defects' absorption, below the Tauc gap or under 0.25 eV in r²SCAN. From that cut up to the foot of the range of Tauc's fit, or to 0.2 eV above the cut if that is higher, ε₂ is capped by a curve of Tauc's form, (1 − cut/E)², which is scaled to meet the spectrum there, so that ε₂ falls to zero with no step. That shape is a choice. The index's standard error holds the cut and the cap still. A nearly gapless cell's index can be a fifth from the others'. The gap between a cell's HSE06 levels is left out where its gap at Γ in r²SCAN+rVV10 is under 0.25 eV, as such a cell may have a lower state with spin. In plain r²SCAN the mean gap of the cells whose HSE06 gaps are given is 0.82 eV at Γ, but 0.65 eV on the spectrum's mesh, so a gap at Γ can overstate a cell's band gap.", "check_against_measurements": "None of these values has been checked against measurements.", "density_g_per_cm3": {"mean": 5.24, "standard_error": 0.03, "cells": 4}, "youngs_modulus_gpa": null, "refractive_index": {"mean": 3.832, "standard_error": 0.071, "cells": 4}, "static_dielectric_constant": {"mean": 21.323, "standard_error": 1.215, "cells": 3}, "tauc_gap_ev": {"mean": 0.897, "standard_error": 0.045, "cells": 4}, "mean_coordination": {"mean": 2.215, "standard_error": 0.02, "cells": 4}, "mean_bond_length_angstrom": {"mean": 2.661, "standard_error": 0.004, "cells": 4}, "formation_energy_ev_per_atom": {"mean": 0.09, "standard_error": 0.003, "cells": 4}, "reuss_lower_bound_on_youngs_modulus_gpa": null, "neighbours": {"As": {"As": {"number": 0.231, "median_distance_angstrom": 2.512}, "Se": {"number": 1.096, "median_distance_angstrom": 2.425}, "Te": {"number": 1.692, "median_distance_angstrom": 2.64}}, "Se": {"As": {"number": 0.679, "median_distance_angstrom": 2.425}, "Se": {"number": 0.048, "median_distance_angstrom": 2.357}, "Te": {"number": 1.274, "median_distance_angstrom": 2.593}}, "Te": {"As": {"number": 0.333, "median_distance_angstrom": 2.64}, "Se": {"number": 0.405, "median_distance_angstrom": 2.593}, "Te": {"number": 1.386, "median_distance_angstrom": 2.793}}}, "spectrum": {"note": "Near and below the gap it includes the defect states that so fast a quench leaves. There one cell's transition can dominate, and so coarse a mesh can exaggerate it. Points that those lowest transitions dominate are left out.", "photon_energy_ev": [0.9, 1.4, 1.9, 2.4, 2.9, 3.4, 3.9], "epsilon_2": [0.637, 5.969, 12.534, 15.124, 15.313, 13.503, 10.776]}, "each_cells_hse06_gap_between_levels_at_gamma_ev": [1.231, null, 1.075, 1.23], "hse06_shift_of_the_spectrum_ev": 0.363, "each_cells_refractive_index": [3.681, 3.955, 3.948, 3.735], "notes_on_the_results": {"why_null": "Values of youngs_modulus_gpa and reuss_lower_bound_on_youngs_modulus_gpa that aren't known to be sound are left out.", "remarks": ["Cell 2 gave no response to a field. Its gap in r²SCAN is under 0.25 eV, at Γ or on a 2×2×2 mesh, which is too narrow for a response to a field.", "HSE06's highest filled and lowest empty levels at Γ may be a defect's.", "HSE06's shift is how much further apart it puts the six levels on each side of the gap, on average, than r²SCAN does.", "Tauc's line is fitted to the cells' mean r²SCAN spectrum of independent electrons, raised by HSE06's shift, where α is 100,000 to 400,000 cm⁻¹.", "The cells that have a spectrum have a mean density of 5.240 g/cm³.", "The index depends on the place and the shape of its cut. With a linear ramp from 0.2 eV below the cut to 0.2 eV above it, in place of the cap, it would be 3.850."]}, "run_times": ["melt and quench on a learned NEP in LAMMPS, and an anneal on PET-MAD-S 1.6, of which only 4 hot melts are used here, 6 runs (98 to 102 atoms): 977 to 1,087 s each on 4 vCPUs (AMD EPYC).", "r²SCAN+rVV10 dynamics in the DFT code, for one of a quench's four stages, 16 runs (98 to 102 atoms): 194 to 263 s each on one H100.", "r²SCAN+rVV10 relaxation, 4 runs (98 to 102 atoms): 194 to 675 s each on 8 vCPUs (AMD EPYC, Intel Xeon).", "r²SCAN optical spectrum and HSE06 levels in the DFT code, 4 runs (98 to 102 atoms): 222 to 301 s each on 16 vCPUs (Intel Xeon).", "r²SCAN+rVV10 elastic constants in the DFT code, with the ions' moves proposed by the learned potential PET-MAD-S 1.6, 4 runs (98 to 102 atoms): 240 to 1,112 s each on 16 vCPUs (AMD EPYC, Intel Xeon).", "r²SCAN response to a field in the DFT code, 3 runs (98 to 102 atoms): 23 to 26 s each on one H100.", "r²SCAN+rVV10 force constants in the DFT code, along moves proposed by the learned potential PET-MAD-S 1.6, 3 runs (98 to 102 atoms): 167 to 306 s each on 16 vCPUs (AMD EPYC, Intel Xeon)."]}